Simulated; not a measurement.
{"formula": "SrHPO3·H2O", "space_group": "P2_1/c", "property": "band gap under pressure", "method": {"name": "r²SCAN+rVV10, from cells of slightly less and more volume with the shape and atoms relaxed, at 0 K", "program": "dft", "known_error": "In our tests of r²SCAN on nine mostly stiff crystals without moments, the gap's dE/d ln V was on average 1.0 eV from the measured one and its dE/dP 7 meV per GPa, though a soft crystal's error per GPa can be many times that."}, "notes": ["Its molecules, chains or layers are only weakly bound to one another, so the modulus, and any slope per GPa, is rough.", "The remaining notes are on the crystal's structure and ground state.", "The gap in r²SCAN+rVV10 is typically 20 to 30% too narrow, by our tests."], "structure": {"cell": {"a": 7.387, "b": 7.031, "c": 8.178, "beta": 107.97}, "sites": [["Sr", "4e", 0.1284, 0.1464, 0.3414], ["H", "4e", 0.3052, 0.0476, 0.7242], ["H", "4e", 0.4001, 0.7453, 0.5005], ["H", "4e", 0.4942, 0.1233, 0.7022], ["P", "4e", 0.2302, 0.6599, 0.5069], ["O", "4e", 0.0725, 0.6891, 0.9564], ["O", "4e", 0.1818, -0.0017, 0.8716], ["O", "4e", 0.269, 0.5905, 0.6904], ["O", "4e", 0.3546, 0.1319, 0.6522]], "relaxed_in": "r²SCAN+rVV10", "starting_structure": "a measured one from the Crystallography Open Database"}, "values": {"gap_slope_with_pressure_meV_per_GPa": 119, "gap_slope_with_log_volume_eV": -4.92, "least_direct_gap_slope_with_log_volume_eV": -4.99, "hydrostatic_bulk_modulus_GPa": 41.2}, "ground_state": {"method": "r²SCAN+rVV10", "program": "dft", "energy_above_hull_meV_per_atom": 28, "band_gap_eV": 6.44, "magnetic_order": "none"}, "notes_on_the_results": {"notes": ["With 2% less and more volume (steps of 0.02 in ln V), and the shape and atoms relaxed, the pressure changes by +0.88 and −0.77 GPa, which is a bulk modulus of 41.2 GPa. Each 1% of volume changes a by 0.70%, b by 0.20% and c by 0.17%, and the angles too.", "The r²SCAN+rVV10 gap changes by +101 meV when squeezed and by −95 meV when stretched, so dE/d ln V is −4.92 eV and dE/dP is 119.4 meV per GPa.", "The least direct gap changes by +103 meV when squeezed and by −97 meV when stretched, so its dE/d ln V is −4.99 eV and its dE/dP is 120.9 meV per GPa."]}, "run_times": {"this_property": ["r²SCAN+rVV10 relaxation in a fixed cell, 7 runs (36 atoms, 96 k-points): from 15 s (1 step) to 44 s (6 steps) on 16 vCPUs (AMD EPYC), summing to 3.7 min.", "r²SCAN+rVV10 single point with band energies, 3 runs (36 atoms, 24 k-points): from 11 s (bands at 39 k-points) to 12 s (bands at 33 k-points) on 16 vCPUs (AMD EPYC), summing to 34 s.", "Together these used 68 vCPU-minutes."]}}